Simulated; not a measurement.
{"formula": "BaMn2P2", "space_group": "I4/mmm", "property": "the elastic constants, and the bulk, shear and Young's moduli", "method": {"name": "small strains, starting from the crystal as relaxed in PBE+D3", "program": "our DFT code", "run_in": "PBE+D3", "as_run": ["Our DFT code strained the relaxed crystal, in PBE+D3."], "in_general": "The cell is strained slightly along each independent direction, its atoms are relaxed, and the elastic constants are read from the stresses, in the ground state's own method and magnetic order. The moduli are Hill's means for a dense polycrystal at 0 K. They say how a perfect crystal gives at first, and nothing of when it yields or breaks. Our DFT code, VASP or ABINIT gives the forces and stresses, and our own scripts fit the constants to them. Outside our DFT code they also relax the atoms, and they correct VASP's stress for its cutoff."}, "notes": ["Our DFT code strained the relaxed crystal, in PBE+D3."], "structure": {"cell": {"a": 3.758, "c": 12.659}, "sites": [["Ba", "2a", 0, 0, 0], ["Mn", "4d", 0, 0.5, 0.25], ["P", "4e", 0, 0, 0.3493]], "relaxed_in": "PBE+D3", "starting_structure": "a measured one from the Crystallography Open Database"}, "values": {"bulk_modulus_in_GPa": 93, "shear_modulus_in_GPa": 52, "Young's_modulus_in_GPa": 132}, "notes_on_the_results": {"notes": ["Elastic constants in GPa (atoms relaxed under strains of about 2%, x along a and y in the plane of a and b): C₁₁ = 152, C₁₂ = 77.4, C₁₃ = 66.1, C₃₃ = 124, C₄₄ = 57.6, C₆₆ = 88.5.", "A polycrystal, by Hill's mean: bulk modulus 93.3 GPa, shear modulus 52.2 GPa, Young's modulus 132 GPa, Poisson's ratio 0.26."]}, "run_times": {"this_calculation": ["Our DFT code, PBE+D3 relaxation in a fixed cell for the elastic constants, 5 runs (5 atoms, 18×18×18 k-mesh, spin-polarised): from 17 s (1 step) to 3.1 min (5 steps) on 16 vCPUs (AMD EPYC), summing to 9.3 min."]}}